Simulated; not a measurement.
{"formula": "MgTiPd2", "space_group": "Fm-3m", "property": "relaxed structure and formation energy", "method": {"name": "r²SCAN", "program": "dft", "known_error": "On alloys and other crystals with few anions or none in our tests, it missed measured formation enthalpies by 0.05 eV per atom and volumes by 1.5% on average. Its competing phases and elements may have used any of our builds. Put on one zero, their energies agreed within 0.13 meV per atom in nine of ten, but about one magnetic run in fifty ended in another state."}, "notes": ["A learned potential took the relaxation's first steps, and DFT finished it. No distortion of lower symmetry was looked for, except any that an order of spins or orbitals brings, so the crystal may be unstable against one.", "The hull is built from a list of measured and predicted phases of these elements, in the same method. Most of those were relaxed by a learned potential and then loosely by DFT, which in a few left the potential's cell as it was.", "In our tests the cohesive energies of 22 transition metals missed by 0.4 eV per atom on average, and a compound carries its elements' errors in proportion.", "The states at the Fermi level are averaged over about 0.1 eV.", "The formation energy is relative to hcp Mg, ω-Ti (lower in r²SCAN than its usual form) and fcc Pd (ferromagnetic in r²SCAN, unlike the real metal; the moments lower that metal by about 10 meV per Pd atom)."], "values": {"formation_energy_eV_per_atom": -0.608, "energy_above_hull_meV_per_atom": 28, "cohesive_energy_eV_per_atom": 4.26, "band_gap_eV": 0.0, "states_at_fermi_level_per_eV_per_atom": 0.75, "unenhanced_sommerfeld_coefficient_mJ_per_K2_per_mol_of_atoms": 1.76, "density_g_per_cm3": 7.57, "volume_Å3_per_atom": 15.64, "magnetic_order": "none", "dimensions_of_bonding": 3, "is_polar": false, "nearest_neighbours_Å": {"Mg–Pd": 2.73, "Ti–Pd": 2.73}, "neighbours": {"Mg": "8 Pd at 2.73 Å and 6 Ti at 3.15 Å", "Ti": "8 Pd at 2.73 Å and 6 Mg at 3.15 Å", "Pd": "4 Ti at 2.73 Å, 4 Mg at 2.73 Å and 6 Pd at 3.15 Å"}, "lowest_mixture_of_other_formulas": [{"formula": "MgPd", "space_group": "Pm-3m", "share_of_atoms": 0.5, "formation_energy_eV_per_atom": -0.717, "structure_is_from": "the Materials Project"}, {"formula": "Ti2Pd3", "space_group": "Cmcm", "share_of_atoms": 0.312, "formation_energy_eV_per_atom": -0.616, "structure_is_from": "the Materials Project"}, {"formula": "Ti2Pd", "space_group": "I4/mmm", "share_of_atoms": 0.188, "formation_energy_eV_per_atom": -0.453, "structure_is_from": "the Materials Project"}], "energy_above_that_mixture_meV_per_atom": 28}, "structure": {"cell": {"a": 6.301}, "sites": [["Mg", "4a", 0, 0, 0], ["Ti", "4b", 0.5, 0.5, 0.5], ["Pd", "8c", 0.25, 0.25, 0.25]], "relaxed_in": "r²SCAN", "before_relaxation": {"source": "a calculated one from the Alexandria database", "space_group": "Fm-3m", "cell": {"a": 6.347}, "sites": [["Mg", "4a", 0, 0, 0], ["Ti", "4b", 0.5, 0.5, 0.5], ["Pd", "8c", 0.25, 0.25, 0.25]]}}, "notes_on_the_results": {"notes": ["Another structure of this formula, one from Alexandria in space group P4/mmm, lies 14 meV per atom below the crystal. That structure has a formation energy of −0.621 eV per atom and 16.0 Å³ per atom, and is listed with 4 atoms in its primitive cell. On its own mesh of k-points, that structure's gap is zero in r²SCAN.", "The relaxed crystal is itself among the listed phases, one built by analogy with a form of MgHfPd₂.", "No lower state came from starting with parallel or opposed spins. The first, coarse run had moments, which died in the relaxation."]}, "run_times": {"relaxation_and_ground_state": ["The learned potential PET-MAD, first guess at the structure, which DFT may not use (4 atoms): 9 s on 4 vCPUs (AMD EPYC).", "r²SCAN single point, 12 runs: from 5 s (4 atoms, 8×8×8 k-mesh, spin-polarised, light settings) to 14 s (8 atoms, 256 k-points, spin-polarised, light settings) on 4 vCPUs (Intel Xeon), summing to 95 s.", "r²SCAN relaxation, 3 runs (4 atoms): from 12 s (9×9×9 k-mesh, spin-polarised, 4 steps) to 13 s (15×15×15 k-mesh, 3 steps) on 4 vCPUs (Intel Xeon), summing to 37 s.", "r²SCAN single point with band energies (4 atoms, 9×9×9 k-mesh, bands at 132 k-points): 7 s on 4 vCPUs (Intel Xeon).", "Together these used 9.9 vCPU-minutes."]}}